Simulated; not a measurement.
{"formula": "LaTi6O12", "space_group": "Cm", "property": "orbital make-up of the electronic states", "method": {"name": "r²SCAN+U (U = 1.4 eV on Ti), with Löwdin's projections of the states", "program": "our DFT code", "known_error": "In our tests on eleven compounds of Cr to Ni, VASP's U, which acts on other orbitals than our DFT code's, gave the d states 1 to 9 points more of the valence edge, in one made the lowest empty state another band's, and moved the d states' centre up by up to 0.4 eV and the anion's p down by up to 0.6 in the five where those were compared, while another choice of orbitals often changes a share by 10 to 60% of itself."}, "notes": ["Our DFT code projects the states on free atoms' orbitals, made orthogonal by Löwdin's method, and our own script averages over energy, so counts and shares are approximate.", "A shell's centre is the mean energy of the middle 80% of its filled states, over all its element's atoms, and its marks are the means around their 10% and 90% points. Its count includes its share of the bonds, so a formally empty shell has one too.", "What a shell has below the lowest energy that is counted, as in the 2s bands of N, O and F, is left out, so its count can be short.", "Energies are from the valence-band top, and states are counted down to −12 eV. A shell may have gaps between its marks, so its centre is a mean and needn't be a level. Weight in a distant band can pull a mark far out, and the centre too.", "The U lowers the filled states of the shell that it acts on and raises the empty ones, so these figures depend on its size.", "The shares of the highest filled and the lowest empty state are means over any states that are degenerate with them. Those within 0.3 eV can differ, since a flatter band nearby can outweigh that state.", "The rest of the states lies in shells that aren't named, such as most elements' outer s, or in no orbital, as between the atoms. Most metals' empty p shells aren't projected on, so their neighbours' counts and shares take in part of that weight.", "The d shell of La is wide enough to take in part of the neighbours' states, so its weight in the filled states can be too high.", "The f shell of La is empty in the free atom, so its count is mixed in from other states, and its weight in the filled states depends much on the projection.", "r²SCAN puts the empty f levels of La too low, so their share of the lowest empty states can be too high.", "The remaining notes are on the crystal's structure and ground state.", "r²SCAN+U can choose the wrong magnetic order, or give one to a crystal that really has none.", "A U can give moments to a compound with one d electron that really has none, as it does the metal SrVO₃, and VO₂, whose ions really pair.", "With a U, an order of the d orbitals can distort a crystal far more than it really does."], "caution": "The crystal's structure or ground state is in some doubt; see the notes after the results.", "values": {"filled_shells": {"La 5d": {"electrons_per_atom": 1.0, "centre_eV": -5.48, "lower_mark_eV": -7.0, "upper_mark_eV": -3.2}, "La 4f": {"electrons_per_atom": 0.2, "centre_eV": -4.45, "lower_mark_eV": -6.3, "upper_mark_eV": -1.3}, "Ti 3d": {"electrons_per_atom": 2.0, "centre_eV": -4.87, "lower_mark_eV": -7.0, "upper_mark_eV": -0.2}, "O 2p": {"electrons_per_atom": 4.9, "centre_eV": -5.11, "lower_mark_eV": -6.8, "upper_mark_eV": -3.5}}, "shares_within_0.3_eV_of_the_valence_band_top_percent": {"Ti 3d": 83, "O 2p": 13, "La 5d": 2, "La 4f": 1, "the rest": 2}, "shares_within_0.3_eV_of_the_conduction_band_bottom_percent": {"Ti 3d": 74, "La 5d": 9, "O 2p": 8, "La 4f": 7, "the rest": 3}, "shares_of_the_highest_filled_state_percent": {"Ti 3d": 81, "O 2p": 15, "La 4f": 1, "La 5d": 1, "the rest": 2}, "shares_of_the_lowest_empty_state_percent": {"Ti 3d": 82, "O 2p": 8, "La 5d": 6, "La 4f": 2, "the rest": 2}, "other_spins_edge_below_the_valence_band_top_eV": 2.98, "other_spins_edge_above_the_conduction_band_bottom_eV": 0.14, "top_and_bottom_have_opposite_spins": false}, "structure": {"cell": {"a": 13.691, "b": 9.012, "c": 9.476, "beta": 130.76}, "sites": [["La", "4b", 0, 0.2352, 0], ["Ti", "2a", 0.1593, 0, 0.8387], ["Ti", "2a", 0.3625, 0, 0.5547], ["Ti", "2a", 0.6489, 0, 0.4782], ["Ti", "2a", 0.8312, 0, 0.1953], ["Ti", "4b", 0.1368, 0.1587, 0.4803], ["Ti", "4b", 0.1611, 0.3306, 0.8273], ["Ti", "4b", 0.342, 0.1671, 0.2064], ["Ti", "4b", 0.3507, 0.3356, 0.5455], ["O", "2a", 0.1349, 0, 0.6169], ["O", "2a", 0.1689, 0, 0.3689], ["O", "2a", 0.209, 0, 0.0878], ["O", "2a", 0.4537, 0, 0.2747], ["O", "2a", 0.5453, 0, 0.7635], ["O", "2a", 0.7876, 0, 0.9486], ["O", "2a", 0.8448, 0, 0.6884], ["O", "2a", 0.8634, 0, 0.4255], ["O", "4b", 0.0397, 0.1774, 0.7705], ["O", "4b", 0.135, 0.3347, 0.6096], ["O", "4b", 0.1552, 0.3273, 0.3499], ["O", "4b", 0.2005, 0.3234, 0.0822], ["O", "4b", 0.2954, 0.1777, 0.9496], ["O", "4b", 0.3351, 0.1761, 0.6762], ["O", "4b", 0.3649, 0.1735, 0.4197], ["O", "4b", 0.4574, 0.3293, 0.2674]], "relaxed_in": "r²SCAN+U (U = 1.4 eV on Ti)", "starting_structure": "a calculated one from the Materials Project"}, "ground_state": {"method": "r²SCAN+U", "program": "our DFT code", "energy_above_hull_meV_per_atom": 62, "magnetic_order": "ferromagnetic", "kind_of_order_is_decided_in_this_method": false}, "notes_on_the_results": {"notes": ["The remaining notes are on the crystal's structure and ground state.", "The crystal's relaxation began in space group C2/m with 38 atoms in the primitive cell, and didn't keep that symmetry.", "Learned potentials relaxed some other structures of this formula and put them higher, and DFT didn't calculate them, so one may still be lower.", "The magnetic order is undecided, since the lowest states are too close to rank with confidence.", "The gap depends on the order: in r²SCAN+U and on the same k-points, another state, with opposed spins and no net moment, has a gap that is 0.05 eV wider.", "The electrons with a U may settle in several states, and this is the lowest that a search found in this cell."]}, "run_times": {"this_property": ["Our DFT code, r²SCAN+U single point with density of states (38 atoms, 5×5×5 k-mesh, 9×9×9 k-mesh for the density of states, spin-polarised): 14 min on 16 vCPUs (AMD EPYC)."]}}